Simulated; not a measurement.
{"formula": "TbScO3", "space_group": "Pnma", "property": "lattice thermal conductivity", "of": {"temperature_K": 600}, "method": {"name": "the phonons' Boltzmann equation with three-phonon, four-phonon and isotope scattering, and wave-like tunnelling between branches, on forces from r²SCAN", "program": "Our DFT code, phono3py 4.13 and FourPhonon 1.3, with our own scripts for the force constants", "known_error": "In our test of r²SCAN near 300 K on 7 crystals with such strongly damped phonons, it was typically a factor of 1.4 from the measured value, and mostly too low."}, "notes": ["The conductivity is a mean over directions, for the perfect lattice as it is at 0 K, whether or not that survives to this temperature.", "The force constants were fitted to the forces in 70 randomly displaced supercells, with Born charges found by perturbation theory in our DFT code with r²SCAN.", "The strongest bonds set the cubic forces' share, which says little of a loosely held atom.", "The carriers' medians are weighted by the heat that each mode carries, and that of the free path needn't be the product of the other two. These medians follow whichever modes still carry the heat, so more scattering can raise them.", "Branches are counted from the lowest at each wavevector.", "The phonons' mesh has 315 wavevectors, and a listed mode's share of the heat is that of all its equivalent wavevectors together. The modes nearest Γ also stand for the longer waves that the mesh misses, so their shares, and those of the lowest frequencies, depend on the mesh. The four-phonon rates are sampled at random, so the lifetime and share of a mode that is scattered mostly that way can be far off.", "Tunnelling between branches is in the conductivity, and is left out of the shares of the heat and of the medians.", "The 4f levels of Tb, which scatter phonons and hold heat in a real crystal, are left out.", "An element's sites are numbered in the order in which the structure lists them.", "Wavevectors q are in the reciprocal axes of the conventional cell.", "Our tests of these vibrations against measurement had no crystal with a partly filled 4f shell in the core.", "The remaining notes are on the crystal's structure and ground state.", "Tb is calculated as trivalent, with its 4f electrons held in the core, so their moment and levels are left out. Its PAW file is pslibrary's, regenerated with an added f projector that was set by agreement with VASP.", "Tb's filled 4f level can really lie above the anions' bands, and narrow the gap greatly.", "The gap in r²SCAN is usually too narrow, unless a real 4f level lies inside it."], "caution": "Some of these results are doubtful; see the notes after them.", "values": {"conductivity_W_per_m_K": 2.0, "conductivity_by_axis_W_per_m_K": {"a": 1.9, "b": 1.9, "c": 2.1}, "isotopically_pure_conductivity_W_per_m_K": 2.0, "conductivity_in_100_nm_grains_W_per_m_K": 1.7, "conductivity_by_axis_within_one_100_nm_grain_W_per_m_K": {"a": 1.7, "b": 1.7, "c": 1.7}, "frequency_below_which_heat_is_carried_in_100_nm_grains_cm-1": {"50%": 71, "90%": 368}, "percent_of_heat_by_the_lowest_three_branches_in_100_nm_grains": 59, "lattice_thermal_diffusivity_mm2_per_s": 0.62, "isochoric_heat_capacity_MJ_per_m3_K": 3.16, "heat_carriers": {"median_free_path_nm": 14, "median_speed_km_per_s": 3.1, "median_lifetime_ps": 4.4, "percent_of_heat_capacity_that_carries_half_the_heat": 0.34}, "frequency_below_which_heat_is_carried_cm-1": {"50%": 59, "90%": 337}, "percent_of_heat_by_frequency_cm-1": {"0 to 50": 40, "50 to 100": 31, "100 to 150": 6, "150 to 200": 2, "200 to 250": 5, "250 to 300": 5, "300 to 350": 2, "350 to 400": 3, "400 to 450": 2, "over 450": 4}, "percent_of_heat_by_branch": {"1": 20, "2": 22, "3": 25, "4": 2, "5": 1, "6": 1, "7 to 60": 30}, "modes_that_carry_the_most_heat": [{"branch": 3, "at": "q = (1/7, 0, 0)", "equivalent_wavevectors": 2, "frequency_cm-1": 57, "speed_km_per_s": 6.3, "lifetime_ps": 9.0, "percent_of_heat": 5.8}, {"branch": 3, "at": "q = (0, 0, 1/9)", "equivalent_wavevectors": 2, "frequency_cm-1": 45, "speed_km_per_s": 6.3, "lifetime_ps": 12, "percent_of_heat": 5.7}, {"branch": 1, "at": "q = (0, 0, 1/9)", "equivalent_wavevectors": 2, "frequency_cm-1": 23, "speed_km_per_s": 3.3, "lifetime_ps": 36, "percent_of_heat": 4.7}, {"branch": 1, "at": "q = (0, 1/5, 0)", "equivalent_wavevectors": 2, "frequency_cm-1": 29, "speed_km_per_s": 3.4, "lifetime_ps": 21, "percent_of_heat": 4.0}, {"branch": 3, "at": "q = (1/7, 1/5, 0)", "equivalent_wavevectors": 4, "frequency_cm-1": 76, "speed_km_per_s": 5.3, "lifetime_ps": 5.0, "percent_of_heat": 3.8}, {"branch": 2, "at": "q = (1/7, 0, 1/9)", "equivalent_wavevectors": 4, "frequency_cm-1": 39, "speed_km_per_s": 3.3, "lifetime_ps": 13, "percent_of_heat": 3.7}, {"branch": 2, "at": "q = (1/7, 1/5, 1/9)", "equivalent_wavevectors": 8, "frequency_cm-1": 48, "speed_km_per_s": 3.1, "lifetime_ps": 7.5, "percent_of_heat": 3.4}, {"branch": 3, "at": "q = (0, 1/5, 1/9)", "equivalent_wavevectors": 4, "frequency_cm-1": 65, "speed_km_per_s": 5.0, "lifetime_ps": 4.5, "percent_of_heat": 2.9}], "heat_capacity_weighted_anharmonic_linewidth_percent_of_frequency": 7.2, "cubic_forces_at_classical_thermal_displacements_percent_of_harmonic": 20, "four_phonon_percent_of_heat_carrying_phonons_scattering": 26, "tunnelling_percent_of_conductivity": 33}, "structure": {"cell": {"a": 5.726, "b": 7.915, "c": 5.434}, "sites": [["Tb", "4c", 0.063, 0.25, 0.4802], ["Sc", "4a", 0, 0, 0], ["O", "4c", 0.4464, 0.25, 0.627], ["O", "8d", 0.1945, 0.5664, 0.6919]], "relaxed_in": "r²SCAN", "starting_structure": "a measured one from the Crystallography Open Database"}, "ground_state": {"method": "r²SCAN", "program": "our DFT code", "energy_above_hull_meV_per_atom": 4, "magnetic_order_without_4f_moments": "none"}, "notes_on_the_results": {"notes": ["The conductivity would be 28% higher without four-phonon scattering, and unchanged in the relaxation-time approximation.", "Our own correction for the longest sound waves, which phono3py's mesh samples poorly, gives 13% of the conductivity.", "The grains' walls are taken to scatter every phonon. The conductivity in grains includes 0.65 W/(m K) of tunnelling, which was calculated again with the walls' scattering added to the modes' widths. The values by axis within one grain include tunnelling.", "Tunnelling isn't calculated again for the mean values without four-phonon scattering and with one isotope of each element, but is held at 0.65 W/(m K).", "By the fitted force constants, the lowest optical mode at Γ is 82 cm⁻¹, with 72% of its kinetic energy on Tb and 22% on O (21% on O2); and the lowest mode of the waves that double the cell, at q = (1/2, 0, 1/2), is 41 cm⁻¹, moving the atoms mostly along b, with 74% of its kinetic energy on Tb and 19% on O (18% on O2). A mode can be low because its atoms are heavy, so these shares needn't show which atom is held most loosely.", "At 600 K its phonons are strongly damped. Heat then also shifts their frequencies, which is left out, and can change the value by a third or more.", "A separate calculation of its harmonic spectrum, by frozen waves, found no imaginary mode at its own wavevectors.", "The remaining notes are on the crystal's structure and ground state.", "Only estimates put some other structures of this formula higher, so one may still be lower. They rest partly on a stored DFT result in VASP's r²SCAN, shifted by a fit to the scale of our DFT code's r²SCAN, and partly on a structure that a learned potential relaxed, and DFT didn't."]}, "run_times": {"this_property": ["Drawing of randomly displaced supercells: 2 s on 4 vCPUs (AMD EPYC).", "Our DFT code, r²SCAN single point, 74 runs: from 9 s (60 atoms, 6 k-points) to 28 s (100 atoms, 2×2×2 k-mesh) on 16 vCPUs, summing to 18 min.", "Our DFT code, r²SCAN DFPT permittivity and Born charges with their ground state (20 atoms, 36 k-points, 144-point k-mesh for the field's response in a reduced basis): 74 s on 16 vCPUs (AMD EPYC).", "phono3py and FourPhonon, phonon Boltzmann transport with three-phonon scattering and randomly sampled four-phonon processes, after a fit of force constants to given forces (20 atoms, 315 three-phonon q-points): 5.6 min on 16 vCPUs (AMD EPYC).", "Together these used 6.7 vCPU-hours."]}}